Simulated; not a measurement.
{"formula": "ScAl7N8", "space_group": "Cm", "property": "shifts of the vibrations at Γ with pressure", "method": {"name": "harmonic modes at Γ, from force constants by perturbation theory in r²SCAN, in cells with 2% less and more volume, with the shape and atoms relaxed", "program": "The DFT code, with our own scripts for the modes and their slopes", "known_error": "In our tests on 14 insulators without moments, half of 62 measured slopes, all under 10 cm⁻¹ per GPa, were met within 0.4, and nine in ten within 1.1."}, "notes": ["A Grüneisen parameter is −d ln ν/d ln V, and a slope is that times the frequency over the bulk modulus, both at zero pressure and 0 K.", "Polar modes are taken at their transverse frequencies.", "In our tests, two codes' Grüneisen parameters differed by up to 0.15 for lines above 170 cm⁻¹, and mostly by up to 0.4 for those from 90 to 150, and none under 90 was compared.", "The cell's angles change too, so the axes' changes needn't add up to the volume's.", "The remaining notes are on the crystal's structure and ground state.", "The gap in r²SCAN is typically 20 to 30% too narrow, by our tests."], "structure": {"cell": {"a": 10.037, "b": 6.321, "c": 7.426, "beta": 132.42}, "sites": [["Sc", "2a", 0, 0, 0], ["Al", "2a", 0.0914, 0, 0.6677], ["Al", "2a", 0.5068, 0, 0.0055], ["Al", "2a", 0.5827, 0, 0.6645], ["Al", "4b", 0.2544, 0.253, 0.5017], ["Al", "4b", 0.3413, 0.2476, 0.1728], ["N", "2a", 0.2063, 0, 1.0004], ["N", "2a", 0.2828, 0, 0.6683], ["N", "2a", 0.7004, 0, 0.0034], ["N", "2a", 0.762, 0, 0.6476], ["N", "4b", 0.0329, 0.2643, 0.1804], ["N", "4b", 0.4455, 0.2523, 0.5033]], "relaxed_in": "r²SCAN", "starting_structure": "an ordered model of a disordered alloy, made by putting other elements into a structure from the Materials Project or the Crystallography Open Database and relaxing it with the learned potential PET-OMat"}, "values": {"highest_mode_slope_cm-1_per_GPa": 4.1, "highest_mode_gruneisen_parameter": 1.06, "least_gruneisen_parameter_of_modes_from_50_cm-1": -0.57, "modes": [{"frequency_cm-1": 200, "symmetry": "A′", "allowed_in": "Raman and infrared", "gruneisen_parameter": -0.57, "slope_cm-1_per_GPa": -0.6, "kinetic_energy_and_motion": "Sc 50%, Al 29%, N 21%"}, {"frequency_cm-1": 204, "symmetry": "A″", "allowed_in": "Raman and infrared", "gruneisen_parameter": -0.39, "slope_cm-1_per_GPa": -0.4, "kinetic_energy_and_motion": "Sc 39%, Al 36%, N 25%"}, {"frequency_cm-1": 219, "symmetry": "A′", "allowed_in": "Raman and infrared", "gruneisen_parameter": -0.13, "slope_cm-1_per_GPa": -0.1, "kinetic_energy_and_motion": "Sc 40%, Al 35%, N 25%"}, {"frequency_cm-1": 237, "symmetry": "A″", "allowed_in": "Raman and infrared", "gruneisen_parameter": -0.11, "slope_cm-1_per_GPa": -0.1, "kinetic_energy_and_motion": "Al 67%, N 28%"}, {"frequency_cm-1": 269, "symmetry": "A′", "allowed_in": "Raman and infrared", "gruneisen_parameter": -0.02, "slope_cm-1_per_GPa": 0.0, "kinetic_energy_and_motion": "Al 70%, N 25%"}, {"frequency_cm-1": 272, "symmetry": "A″", "allowed_in": "Raman and infrared", "gruneisen_parameter": -0.2, "slope_cm-1_per_GPa": -0.3, "kinetic_energy_and_motion": "Al 71%, N 28%"}, {"frequency_cm-1": 278, "symmetry": "A′", "allowed_in": "Raman and infrared", "gruneisen_parameter": -0.03, "slope_cm-1_per_GPa": -0.1, "kinetic_energy_and_motion": "Al 71%, N 24%"}, {"frequency_cm-1": 278, "symmetry": "A″", "allowed_in": "Raman and infrared", "gruneisen_parameter": -0.15, "slope_cm-1_per_GPa": -0.2, "kinetic_energy_and_motion": "Al 77%, N 23%"}, {"frequency_cm-1": 297, "symmetry": "A″", "allowed_in": "Raman and infrared", "gruneisen_parameter": 0.1, "slope_cm-1_per_GPa": 0.1, "kinetic_energy_and_motion": "Al 73%, N 25%"}, {"frequency_cm-1": 299, "symmetry": "A′", "allowed_in": "Raman and infrared", "gruneisen_parameter": 0.4, "slope_cm-1_per_GPa": 0.6, "kinetic_energy_and_motion": "Al 77%, N 18%"}, {"frequency_cm-1": 305, "symmetry": "A′", "allowed_in": "Raman and infrared", "gruneisen_parameter": 0.24, "slope_cm-1_per_GPa": 0.4, "kinetic_energy_and_motion": "Al 75%, N 21%"}, {"frequency_cm-1": 306, "symmetry": "A″", "allowed_in": "Raman and infrared", "gruneisen_parameter": 0.15, "slope_cm-1_per_GPa": 0.2, "kinetic_energy_and_motion": "Al 76%, N 23%"}, {"frequency_cm-1": 344, "symmetry": "A″", "allowed_in": "Raman and infrared", "gruneisen_parameter": 0.24, "slope_cm-1_per_GPa": 0.4, "kinetic_energy_and_motion": "Al 78%, N 19%"}, {"frequency_cm-1": 394, "symmetry": "A′", "allowed_in": "Raman and infrared", "gruneisen_parameter": 0.64, "slope_cm-1_per_GPa": 1.3, "kinetic_energy_and_motion": "Al 83%"}, {"frequency_cm-1": 485, "symmetry": "A′", "allowed_in": "Raman and infrared", "gruneisen_parameter": 0.71, "slope_cm-1_per_GPa": 1.7, "kinetic_energy_and_motion": "Al 72%, N 21%"}, {"frequency_cm-1": 503, "symmetry": "A′", "allowed_in": "Raman and infrared", "gruneisen_parameter": 1.2, "slope_cm-1_per_GPa": 3.0, "kinetic_energy_and_motion": "Al 79%"}, {"frequency_cm-1": 527, "symmetry": "A′", "allowed_in": "Raman and infrared", "gruneisen_parameter": 1.09, "slope_cm-1_per_GPa": 2.9, "kinetic_energy_and_motion": "Al 86%"}, {"frequency_cm-1": 537, "symmetry": "A′", "allowed_in": "Raman and infrared", "gruneisen_parameter": 1.37, "slope_cm-1_per_GPa": 3.7, "kinetic_energy_and_motion": "Al 78%, N 20%"}, {"frequency_cm-1": 544, "symmetry": "A″", "allowed_in": "Raman and infrared", "gruneisen_parameter": 1.27, "slope_cm-1_per_GPa": 3.5, "kinetic_energy_and_motion": "Al 78%"}, {"frequency_cm-1": 547, "symmetry": "A′", "allowed_in": "Raman and infrared", "gruneisen_parameter": 1.24, "slope_cm-1_per_GPa": 3.4, "kinetic_energy_and_motion": "Al 74%, N 18%"}, {"frequency_cm-1": 554, "symmetry": "A″", "allowed_in": "Raman and infrared", "gruneisen_parameter": 1.22, "slope_cm-1_per_GPa": 3.4, "kinetic_energy_and_motion": "Al 79%"}, {"frequency_cm-1": 583, "symmetry": "A′", "allowed_in": "Raman and infrared", "gruneisen_parameter": 1.16, "slope_cm-1_per_GPa": 3.4, "kinetic_energy_and_motion": "N 58%, Al 42%; stretches Al–N"}, {"frequency_cm-1": 609, "symmetry": "A″", "allowed_in": "Raman and infrared", "gruneisen_parameter": 1.75, "slope_cm-1_per_GPa": 5.4, "kinetic_energy_and_motion": "N 76%, Al 24%; stretches Al–N"}, {"frequency_cm-1": 611, "symmetry": "A′", "allowed_in": "Raman and infrared", "gruneisen_parameter": 1.49, "slope_cm-1_per_GPa": 4.6, "kinetic_energy_and_motion": "N 70%, Al 26%; stretches Al–N"}, {"frequency_cm-1": 618, "symmetry": "A′", "allowed_in": "Raman and infrared", "gruneisen_parameter": 1.69, "slope_cm-1_per_GPa": 5.3, "kinetic_energy_and_motion": "N 75%, Al 23%; stretches Al–N"}, {"frequency_cm-1": 622, "symmetry": "A′", "allowed_in": "Raman and infrared", "gruneisen_parameter": 1.25, "slope_cm-1_per_GPa": 3.9, "kinetic_energy_and_motion": "N 62%, Al 34%; stretches Al–N"}, {"frequency_cm-1": 625, "symmetry": "A′", "allowed_in": "Raman and infrared", "gruneisen_parameter": 1.6, "slope_cm-1_per_GPa": 5.1, "kinetic_energy_and_motion": "N 74%, Al 22%; stretches Al–N"}, {"frequency_cm-1": 626, "symmetry": "A″", "allowed_in": "Raman and infrared", "gruneisen_parameter": 1.65, "slope_cm-1_per_GPa": 5.2, "kinetic_energy_and_motion": "N 75%, Al 25%; stretches Al–N"}, {"frequency_cm-1": 630, "symmetry": "A″", "allowed_in": "Raman and infrared", "gruneisen_parameter": 1.64, "slope_cm-1_per_GPa": 5.2, "kinetic_energy_and_motion": "N 70%, Al 28%; stretches Al–N"}, {"frequency_cm-1": 637, "symmetry": "A′", "allowed_in": "Raman and infrared", "gruneisen_parameter": 1.49, "slope_cm-1_per_GPa": 4.8, "kinetic_energy_and_motion": "N 72%, Al 23%; stretches Al–N"}, {"frequency_cm-1": 640, "symmetry": "A″", "allowed_in": "Raman and infrared", "gruneisen_parameter": 1.59, "slope_cm-1_per_GPa": 5.1, "kinetic_energy_and_motion": "N 78%, Al 17%; stretches Al–N"}, {"frequency_cm-1": 646, "symmetry": "A′", "allowed_in": "Raman and infrared", "gruneisen_parameter": 1.33, "slope_cm-1_per_GPa": 4.3, "kinetic_energy_and_motion": "N 73%, Al 27%; stretches Al–N"}, {"frequency_cm-1": 649, "symmetry": "A″", "allowed_in": "Raman and infrared", "gruneisen_parameter": 1.29, "slope_cm-1_per_GPa": 4.2, "kinetic_energy_and_motion": "N 69%, Al 28%; stretches Al–N"}, {"frequency_cm-1": 655, "symmetry": "A′", "allowed_in": "Raman and infrared", "gruneisen_parameter": 1.37, "slope_cm-1_per_GPa": 4.5, "kinetic_energy_and_motion": "N 74%, Al 20%; stretches Al–N"}, {"frequency_cm-1": 661, "symmetry": "A″", "allowed_in": "Raman and infrared", "gruneisen_parameter": 1.48, "slope_cm-1_per_GPa": 5.0, "kinetic_energy_and_motion": "N 72%, Al 23%; stretches Al–N"}, {"frequency_cm-1": 668, "symmetry": "A″", "allowed_in": "Raman and infrared", "gruneisen_parameter": 1.27, "slope_cm-1_per_GPa": 4.3, "kinetic_energy_and_motion": "N 72%, Al 28%; stretches Al–N"}, {"frequency_cm-1": 676, "symmetry": "A′", "allowed_in": "Raman and infrared", "gruneisen_parameter": 1.37, "slope_cm-1_per_GPa": 4.7, "kinetic_energy_and_motion": "N 81%, Al 18%; stretches Al–N"}, {"frequency_cm-1": 684, "symmetry": "A″", "allowed_in": "Raman and infrared", "gruneisen_parameter": 1.59, "slope_cm-1_per_GPa": 5.5, "kinetic_energy_and_motion": "N 76%, Al 24%; stretches Al–N"}, {"frequency_cm-1": 710, "symmetry": "A′", "allowed_in": "Raman and infrared", "gruneisen_parameter": 1.18, "slope_cm-1_per_GPa": 4.2, "kinetic_energy_and_motion": "N 97%; stretches Al–N"}, {"frequency_cm-1": 711, "symmetry": "A′", "allowed_in": "Raman and infrared", "gruneisen_parameter": 1.16, "slope_cm-1_per_GPa": 4.2, "kinetic_energy_and_motion": "N 89%; stretches Al–N"}, {"frequency_cm-1": 713, "symmetry": "A″", "allowed_in": "Raman and infrared", "gruneisen_parameter": 1.21, "slope_cm-1_per_GPa": 4.4, "kinetic_energy_and_motion": "N 91%; stretches Al–N"}, {"frequency_cm-1": 721, "symmetry": "A′", "allowed_in": "Raman and infrared", "gruneisen_parameter": 1.16, "slope_cm-1_per_GPa": 4.2, "kinetic_energy_and_motion": "N 98%; stretches Al–N"}, {"frequency_cm-1": 739, "symmetry": "A″", "allowed_in": "Raman and infrared", "gruneisen_parameter": 1.23, "slope_cm-1_per_GPa": 4.6, "kinetic_energy_and_motion": "N 94%; stretches Al–N"}, {"frequency_cm-1": 742, "symmetry": "A′", "allowed_in": "Raman and infrared", "gruneisen_parameter": 1.15, "slope_cm-1_per_GPa": 4.3, "kinetic_energy_and_motion": "N 93%; stretches Al–N"}, {"frequency_cm-1": 765, "symmetry": "A′", "allowed_in": "Raman and infrared", "gruneisen_parameter": 1.06, "slope_cm-1_per_GPa": 4.1, "kinetic_energy_and_motion": "N 93%"}], "bulk_modulus_GPa": 198, "percent_change_of_axes_for_1_percent_of_volume": {"a": 0.4, "b": 0.3, "c": 0.35}}, "ground_state": {"method": "r²SCAN", "program": "dft", "energy_above_hull_meV_per_atom": 84, "magnetic_order": "none"}, "notes_on_the_results": {"notes": ["A separate calculation of its harmonic spectrum, by frozen waves, found no imaginary mode at its own wavevectors."]}, "run_times": {"this_property": ["r²SCAN relaxation in a fixed cell, 9 runs (16 atoms, 245 k-points): from 9 s (1 step) to 28 s (4 steps) on 16 vCPUs, summing to 2.3 min.", "r²SCAN DFPT Γ-point phonons with their ground state, 3 runs (16 atoms, 63 k-points): 20 to 26 s each on 16 vCPUs (AMD EPYC), summing to 68 s.", "Together these used 55 vCPU-minutes."]}}